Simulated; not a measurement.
{"property": "adsorption energy", "adsorbate": "HNMe2", "adsorbate_name": "dimethylamine", "adsorbate_formula": "C2H7N", "surface": "bare NiSi(010), in the setting Pnma, whose b is the shortest axis", "series": ["Adsorption of ammonia and the methylamines on bare NiSi(010), in the setting Pnma, whose b is the shortest axis, changing the number of methyl groups", "Adsorption of the secondary amines on bare NiSi(010), in the setting Pnma, whose b is the shortest axis, changing the alkyl groups", "Adsorption of HNMe2 on bare silicides and aluminides, changing the compound"], "definition": "The energy of the slab with one adsorbate, less those of the relaxed clean slab and the free adsorbate, so that a negative one means binding. It has no zero-point, thermal or spin–orbit term.", "method": "Plane-wave PAW DFT, with a dipole correction and Gaussian smearing of 0.2 eV, extrapolated to none. r²SCAN+rVV10 relaxed the slabs at a cutoff of 570 eV with a shifted 2×2 mesh, and their energies are single points with a shifted 3×3 mesh. rev-vdW-DF2 and vdW-DF2 each relaxed the lowest structure and its references again, with no search of its own (so a looser form may be lower in it) and with the slab scaled to its own lattice, at 510 eV (570 for vdW-DF2). The free adsorbate is in a box, at Γ with 0.01 eV of smearing, relaxed from a conformer that the learned potential OrbMol chose. The DFT code's cutoffs are the middle of a smooth edge, and its single points have its search for lower electronic states. The slab's runs have no spin.", "slab": "The slab was cut from the bulk crystal, with 5 atomic layers. The lowest 2 are held at the bulk's places. Its cell has 40 Ni and 40 Si, and one adsorbate on one side, which is 0.89 per nm².", "search": "The learned potential PET-MAD with D3 and another learned potential proposed poses from 240 starts and 48 further moves. DFT took a few steps in 10 trials, and went on to relax 5. The search was for the whole molecule, and didn't look for its reactions, whose products may lie much lower. Starts were put in contact, so a barrier may lie between the gas and a structure here.", "known_errors": "This sort of face wasn't checked against measurements. On others r²SCAN+rVV10 mostly bound small adsorbates too strongly, with mean errors of 23% for atoms, radicals and CO on bare metals, 31% for other molecules there and 41% on bare conducting compounds. Against the RPA on its own structures, on Cu, Ru, Mo and TiN, r²SCAN+rVV10 bound molecules more strongly by 0.42 eV on average (44%, in 38 cases), and atoms and radicals by 0.45 eV (12%, in 17). rev-vdW-DF2 did so by 21% and 13%. In 70 random cases, two searches that were at least as thorough as this one differed by over 0.05 eV in five (by up to 1.2 eV, or about 50%), and in a sixth only one of them found a minimum with the molecule whole. So a lower structure is missed in a few per cent or more. In 25 cases, 1.3 to 2 times the area moved the energy by 0.02 eV on average (1%), and 0.19 at most. On ten metallic faces two more held layers moved CO's and O's energies by 0.06 eV on average (2%), and by 0.13 at most.", "notes": ["This five-layer slab takes a (1×2) distortion of up to 0.5 Å, which is calculated and not a measured one, and an adsorbate can change it.", "The energies here count from a higher, metastable form."], "doubts": ["Some of these results are doubtful; see the notes after them."], "adsorption_energy_eV": {"r²SCAN+rVV10": -1.77, "rev-vdW-DF2": -1.56, "vdW-DF2": -1.03}, "agreement": "The 3 functionals agree on the sign. They span 0.74 eV, or 42% of r²SCAN+rVV10's value.", "log10_of_the_desorption_rate_per_s": {"about": "Only an estimate, which takes the binding energy for the barrier. Its prefactor of 1e16 per second is assumed, and could be off by two or three powers of ten. Each 0.1 eV of error in the energy is about another, and r²SCAN+rVV10 mostly binds too strongly, so the true rate is probably higher, and may lie outside the range. A reaction may come first.", "150 °C": {"r²SCAN+rVV10": -5, "range_over_the_functionals": [-5, 4]}, "300 °C": {"r²SCAN+rVV10": 0, "range_over_the_functionals": [0, 7]}}, "in_r²SCAN+rVV10": {"geometry": {"about": "A bond here is a distance within 0.4 Å of the sum of two covalent radii, or 0.3 Å with H.", "binding": "Its N is bonded to 1 Si of the surface.", "bonds_to_the_surface": {"adsorbate N (which had bonds to 2 C and 1 H) to surface Si": {"ang": [1.96], "bond_index_ICOBI": [0.54]}}, "height_of_its_lowest_N_over_the_outermost_Ni_and_Si_ang": 1.86, "its_most_changed_bonds_free_and_adsorbed_ang": {"C–N": [[1.452, 1.485], [1.452, 1.483]], "N–H": [[1.012, 1.027]], "C–H": [[1.103, 1.091], [1.103, 1.091], [1.092, 1.09], [1.09, 1.089]]}, "angles_free_and_adsorbed_deg": {"at its bonded N": [[109.4, 109.4, 112.1], [108.2, 109.3, 110.6]]}, "largest_move_in_the_slab_but_for_H_ang": {"Si": 0.05}, "shortest_distance_to_its_periodic_images_ang": 6.03}, "parts_of_the_energy_eV": {"straining_the_slab": 0.04, "straining_the_adsorbate": 0.06, "between_its_periodic_images_without_the_slab": 0.0, "joining_the_two_in_those_shapes": -1.87}, "rVV10's_term_within_the_whole_eV": -0.34, "bader_charges_e": {"net_on_the_adsorbate's_atoms": -0.06, "at_its_closest_bonds_before_and_after": {"adsorbate N (which had bonds to 2 C and 1 H)": [-1.03, -1.29], "surface Si": [0.27, 0.71]}}, "dipole_of_the_free_adsorbate_debye": 0.97, "work_function_clean_and_covered_eV": [4.81, 3.76], "other_relaxed_structures": [{"binding": "Its N is bonded to 1 Si of the surface. Within the slab 4 Ni–Si bonds formed.", "closest_bonds": ["adsorbate N (which had bonds to 2 C and 1 H) to surface Si, 1.98 Å"], "energy_from_the_same_zero_eV": -1.73}, {"binding": "Its N is bonded to 1 Si of the surface.", "closest_bonds": ["adsorbate N (which had bonds to 2 C and 1 H) to surface Si, 1.96 Å"], "energy_from_the_same_zero_eV": -1.72}, {"binding": "Its N is bonded to 1 Ni of the surface.", "closest_bonds": ["adsorbate N (which had bonds to 2 C and 1 H) to surface Ni, 2.06 Å"], "energy_from_the_same_zero_eV": -1.35}], "structure": {"about": "In Å, from the slab's nearest atom, with z along the outward normal.", "cell_ang": [[10.179, 0.0, 0.0], [0.0, 11.095, 0.0], [0.0, 0.0, 28.0]], "adsorbate": ["C -0.91 -0.43 2.66", "N 0.26 -0.72 1.80", "C 1.51 -0.25 2.45", "H -1.81 -0.86 2.21", "H -0.75 -0.85 3.65", "H -1.03 0.66 2.72", "H 0.34 -1.73 1.66", "H 2.37 -0.53 1.84", "H 1.60 -0.70 3.44", "H 1.47 0.84 2.53"], "nearest_atoms_of_the_slab": ["Si 0.00 0.00 0.00", "Si 2.57 -2.74 -0.01", "Ni 3.42 1.44 -0.05", "Si -2.52 -2.71 0.03", "Ni -1.69 1.46 -0.08", "Ni 0.86 -4.14 -0.05", "Ni 0.89 2.19 -0.16", "Ni 0.98 -1.66 -1.44", "Si 5.12 0.01 0.01", "Si 1.91 0.55 -1.45", "Ni 3.53 -1.07 -1.41", "Ni -1.56 -1.06 -1.37", "Si -0.65 -3.28 -1.48"]}}, "as_the_other_functionals_relaxed_it": {"rev-vdW-DF2": {"lattice_longer_by_percent": 0.9, "binding": "Its N is bonded to 1 Si of the surface. Within the slab 1 Ni–Si bond formed.", "bond_from_its_N_to_Si_ang": 1.98, "clean_slab's_largest_move_from_r²SCAN+rVV10's_scaled_one_ang": 0.5}, "vdW-DF2": {"lattice_longer_by_percent": 4.0, "bond_from_its_N_to_Si_ang": 2.08, "clean_slab's_largest_move_from_r²SCAN+rVV10's_scaled_one_ang": 0.5}}, "orbital_levels_from_the_vacuum_eV": {"about": "An empty level within 1.2 eV of the vacuum is left out.", "r²SCAN+rVV10": {"free_adsorbate": {"highest_filled": -5.28}}}, "notes_on_the_results": {"doubts": ["In rev-vdW-DF2 an atom of the slab far from the adsorbate moved by 0.4 Å, so that value may depend on the size of the cell, and compare two forms of the slab."]}, "runs_below": "They are those on the slab with its adsorbate, and any that ran out of memory. The references' had like inputs, and are left out with their warnings. The first steps were stopped after six on purpose, which the DFT code can call a failure.", "run_times": ["relaxations with a learned potential, and not DFT (90 atoms): 42 s on one shared H100.", "search for poses with the learned potential PET-MAD-S 1.6.0 and D3 (90 atoms): 617 s on 16 vCPUs (AMD EPYC).", "r²SCAN+rVV10 first steps from several poses in the DFT code, 3 runs (90 atoms): 595 to 1,168 s each on 8 vCPUs (AMD EPYC).", "r²SCAN+rVV10 relaxation (90 atoms): 175 s on 8 vCPUs (AMD EPYC).", "run in the DFT code that needed more memory: 359 s on 8 vCPUs (AMD EPYC).", "r²SCAN+rVV10 single point (90 atoms): 410 s on 16 vCPUs (AMD EPYC).", "r²SCAN+rVV10 single point, 3 runs (90 atoms): 336 to 562 s each on 8 vCPUs (AMD EPYC).", "rev-vdW-DF2 relaxation (90 atoms): 171 s on 8 vCPUs (Intel Xeon).", "rev-vdW-DF2 single point (90 atoms): 82 s on 8 vCPUs (AMD EPYC).", "vdW-DF2 relaxation (90 atoms): 523 s on 8 vCPUs (Intel Xeon).", "vdW-DF2 single point (90 atoms): 94 s on 8 vCPUs (AMD EPYC)."]}